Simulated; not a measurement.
{"formula": "Ag3CrF7", "space_group": "Cm", "property": "magnetic ground state among collinear orders", "method": {"name": "r²SCAN+U (U = 1 eV on Cr)", "program": "dft", "known_error": "On oxides and halides with a U in our tests, it told rightly whether a magnet has a net moment or is an antiferromagnet in 158 of 184, missed measured ordered moments by 0.3 μB on average, and gave an order to 10 of 11 that really have none. Its competing phases and elements may have used one too. Put on one zero, their energies agreed within 0.13 meV per atom in nine of ten, but about one magnetic run in fifty ended in another state."}, "notes": ["The moments are spins alone, and a site's is that within a sphere whose radius is about 0.4 of its atom's shortest bond.", "A label such as Ag2 counts that element's sites, in the structure's order.", "The polarisation is averaged over about 0.1 eV."], "caution": "Some of these results are doubtful; see the notes after them.", "values": {"magnetic_order": "ferrimagnetic", "kind_of_order_is_decided_in_this_method": true, "net_moment_μB_per_formula_unit": 2.0, "magnetisation_T": 0.16, "site_moments_μB": {"Ag2": -0.27, "Cr": 2.34, "F2": -0.04, "F3": -0.17}, "spin_polarisation_at_fermi_level_percent": 100, "whole_band_gap_of_the_insulating_spin_eV": 2.69, "list_of_orders": [{"order": "parallel spins on Cr with Ag2 opposed", "energy_meV_per_magnetic_atom": -43}, {"order": "spins opposed in all of the Cr–Cr pairs at 5.45 Å and none at 5.93 Å", "energy_meV_per_magnetic_atom": -32}, {"order": "spins opposed in all of the Cr–Cr pairs at 5.45 Å and all at 5.93 Å", "energy_meV_per_magnetic_atom": -24}, {"order": "spins opposed in none of the Cr–Cr pairs at 5.45 Å and all at 5.93 Å", "energy_meV_per_magnetic_atom": -23}, {"order": "parallel spins", "energy_meV_per_magnetic_atom": 0}]}, "structure": {"cell": {"a": 7.999, "b": 7.411, "c": 5.927, "beta": 122.21}, "sites": [["Ag", "2a", 0, 0, 0], ["Ag", "4b", 0.0055, 0.2529, 0.5635], ["Cr", "2a", 0.5021, 0, 0.0587], ["F", "2a", 0.3536, 0, 0.2243], ["F", "2a", 0.6246, 0, 0.851], ["F", "2a", 0.993, 0, 0.3921], ["F", "4b", 0.1607, 0.3139, 0.2939], ["F", "4b", 0.343, 0.1926, 0.8268]], "relaxed_in": "r²SCAN+U (U = 1 eV on Cr)", "starting_structure": "a calculated one from the Alexandria database"}, "ground_state": {"method": "r²SCAN+U", "program": "dft", "energy_above_hull_meV_per_atom": 29}, "notes_on_the_results": {"notes": ["By their coarse meshes of k-points, the list's energies can be several meV off.", "Another structure of this formula, one built by analogy with a form of Ag₂NiCrF₇, in space group Cmmm, lies 29 meV per atom below the crystal.", "This is the lowest state found from 11 collinear starts. The list's distances and energies, per Cr, are from rougher runs with fewer k-points, on the structure relaxed from parallel spins. With the two compared states relaxed and with the full k-points, the best other state whose large spins aren't parallel lies 14.3 meV per Cr higher. The list leaves out further states, from −13.2 up.", "The electrons with a U may settle in several states, and this is the lowest that a search found in this cell.", "The ground state's Fermi level lies about 0.2 eV below a gap of about 1.9 eV, with 1 hole between them for every 11 atoms. It is a half-metal, with its gap in the minority spin.", "The crystal comes out as a metal with its U, which suits insulators: a U favours moments, and an order of charges or orbitals that would open a gap can be missed."]}}